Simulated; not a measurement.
{"formula": "ScNi2In", "space_group": "Fm-3m", "property": "optical response and colour of a metal", "method": {"name": "r²SCAN", "program": "dft", "known_error": "In our tests on 21 metals, its reflectance near 633 nm missed the measured one by 4 percentage points in the median, but by 19 to 28 in copper, TiN and AuAl₂, and in an earlier test by 38 in VN."}, "notes": ["The spectrum is that of independent particles, without local fields or spin–orbit coupling. The free electrons' damping isn't calculated, but taken as 0.1 eV. The transitions between bands are smeared by 0.1 eV, and their lifetimes, which would smooth peaks and dips, are left out.", "A reflectance is a flat surface's at normal incidence, and the colour is that of its mirror reflection in daylight. They and ε are means over polarisations. The film is free-standing and has that mean ε, and the sunlight is AM1.5G. The sphere is far smaller than the wavelength, and a value for a range is a mean over photon energy. The dip is the lowest clear local minimum from 390 to 750 nm, and its place is only rough.", "The lowest plasmon is taken as the first energy at which ε₁ rises through zero with an ε₂ under 2, or under 5 if that zero is sharp. The strongest peak of energy loss can lie far higher. Over 8 eV ε₁ often grazes zero, so the plasmon can be many eV wide, and another zero could have counted. Its energy hasn't been tested against measurement."], "structure": {"cell": {"a": 6.221}, "sites": [["Sc", "4a", 0, 0, 0], ["Ni", "8c", 0.25, 0.25, 0.25], ["In", "4b", 0.5, 0.5, 0.5]], "relaxed_in": "r²SCAN", "starting_structure": "a calculated one from the Materials Project"}, "values": {"unscreened_plasma_energy_of_free_electrons_eV": 5.35, "lowest_plasmon_eV": 13.5, "interband_onset_eV": null, "reflectance_percent": {"450 nm": 38, "550 nm": 52, "633 nm": 53, "650 nm": 54}, "permittivity_at_633_nm": {"ε1": -3.2, "ε2": 14}, "dip_in_reflectance": {"wavelength_nm": 470, "reflectance_percent": 38}, "interband_ε2": {"0.5 eV": 25, "0.75 eV": 26, "1 eV": 30, "1.25 eV": 24, "1.5 eV": 14, "2 eV": 14, "3 eV": 10, "5 eV": 8.6}, "plasmonic_quality_−ε1/ε2_at_633_nm": 0.22, "colour_CIELAB": {"L*": 76, "a*": 0, "b*": 13, "C*": 13}, "sunlight_absorbed_by_an_opaque_piece_percent": 42, "daylight_through_a_10_nm_film_percent": 35, "absorption_of_a_small_sphere_in_water_um2_per_um3": {"400 to 700 nm": 21, "700 to 1350 nm": 6.7}, "mean_interband_ε2_from_800_to_2500_nm": 24}, "ground_state": {"method": "r²SCAN", "program": "dft", "energy_above_hull_meV_per_atom": 7, "magnetic_order": "none"}, "notes_on_the_results": {"notes": ["The mean ε₁ first rises through zero at 2.50 eV, but with an ε₂ of 9.0 that is too damped to count as a plasmon. The lowest zero that is sharp, or has little loss, is the plasmon at 13.50 eV.", "Up to 8 eV, the mean ε₂ of the transitions between bands has local peaks of 36 at 1.1 eV, 14 at 4.2 eV and 6.9 at 7.4 eV. It is already over 1 at 0.3 eV, the lowest energy that is looked at, so no onset is given. A clear window, in which it stays under 1 just above the plasmon, is looked for only where the plasmon lies under 5 eV.", "Between 0.5 and 5 eV, a small sphere of it in water absorbs with its most prominent peak at 3.52 eV, where its cross-section for each volume is 30 μm² per μm³ and ε is 1.6 + 9.7i. By 5 eV that cross-section has risen further, to 60. The sphere's plasmon needs ε₁ near −3.5 and a small ε₂."]}, "run_times": {"this_property": ["r²SCAN single point with independent-particle optics (4 atoms, 1,024 k-points, 35 empty bands): 97 s on 4 vCPUs (Intel Xeon)."]}}